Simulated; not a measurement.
{"property": "core-level binding energies and their shifts (XPS)", "surface": "bare MgO(100)", "species": "HfCp(NMe2)3 ((cyclopentadienyl)tris(dimethylamido)hafnium), adsorbed whole. Its Hf is bonded to 1 O of the surface; 3 of its N are each bonded to 1 Mg of the surface. Within the slab 1 Mg–O bond opened.", "structure_from": "r²SCAN+rVV10 in our DFT code relaxed it, after a search with a learned potential. It's the lowest structure found in which the adsorbate stays whole, and its reactions, which may lead lower, weren't searched for. In that functional it lies at -1.07 eV from the clean slab and the free adsorbate.", "series": ["Core levels after adsorption of compounds of Hf on bare MgO(100), changing the ligands", "Core levels after adsorption of HfCp(NMe2)3 on bare oxides, changing the oxide"], "slab": "The slab was cut from the bulk crystal, with 3 planes, of which the lowest is held. Its back is bare and relaxed. Here its cell has 48 Mg, 48 O, Hf, 11 C, 23 H and 3 N in all, on 1.41 nm², which makes 0.71 of the added species per nm².", "definition": "A binding energy is the energy that takes one electron out of that atom's core shell, with the other electrons relaxed and the nuclei held, as in the main line of an X-ray photoelectron spectrum (XPS). It counts from the clean face's vacuum level, with the substrate's own lines held where they are on the clean face, as spectra are aligned in practice. A measured spectrum counts from the sample's Fermi level, and so lies several eV lower, so it's the distances between the lines here, the substrate's included, that compare with one. A shift is this line less the other, so that a positive one is a higher binding energy. Its initial-state part is the change in the depth of the shell's Kohn–Sham level without a hole, and its final-state part is the rest, which is negative where the hole is better screened. Satellites, multiplets and vibrations are left out.", "method": "Plane-wave PAW DFT in VASP 6.6.1, in r²SCAN, HSE06 and PBEsol, all on that one structure, with a cutoff of 450 eV, real-space projectors, Gaussian smearing of 0.05 eV, the Γ point, and the Coulomb kernel cut off across the vacuum. The PAW files are Mg_GW, O, Hf_sv_GW, C, H and N_GW. Each energy is the difference of two self-consistent total energies, with and without the hole (ΔSCF). The hole is spherical and has no spin, and the rest of the core is frozen. The runs have no spin. The electron leaves the slab. Our own classical correction turns the thin slab, with a hole in every cell, into a thick solid with one hole. It treats the hole as a charge in a layered dielectric (after Komsa and Pasquarello, Phys. Rev. Lett. 110, 095505, 2013), whose permittivity is the slab's own answer to a field in r²SCAN. With a hole the bands' fillings are held, with few or no empty bands, so VASP's warnings of too few bands and of their order are expected. The energy is minimised until a step gains under 3 meV, or for at most 16 steps (twice, if those still gain over 30), in PBEsol from the ground state's orbitals, and then in each other functional from the last one's. That aims at the state which grows out of the ground state, though where the hole pulls an empty level down, electrons can drift into it. Charges are Bader's, from critic2, and count the hole's own. They're only a rough guide to a shift, since a hole makes its atom's basin swell, and the border between two atoms of one element moves easily. So a species' gain of Bader electrons overstates what the hole draws from the slab, most of all where its atom is bonded to the surface. A bond here is a distance within about 0.4 Å of the sum of two covalent radii.", "scale": "The calculation gives only differences, so each functional is made to match one measured line of each element, which no shift depends on: Hf 4f7/2 at 14.2 eV from the Fermi level in hafnium (as given by the X-Ray Data Booklet), with HSE06 made to match r²SCAN on HfCl4 gas instead; N 1s at 405.52 eV in NH3 gas (as given by Jana and Herbert, 2023); C 1s at 290.84 eV in CH4 gas (as given by Wang and Chong, 2025); Mg 2p3/2 at 49.5 eV from the Fermi level in magnesium (as given by the X-Ray Data Booklet), with HSE06 made to match r²SCAN on MgCp2 gas instead; O 1s at 539.9 eV in H2O gas (as given by Ozaki et al., 2016). ", "known_errors": "Our lab check was on OH, water and small molecules on oxides, half of them on TiO₂. r²SCAN missed 14 measured shifts between two lines of one element in one sample by 0.30 eV on average, or 11% of their mean size (HSE06 by 0.31 eV and PBEsol by 0.29 eV), and by 1.1 at most, and had the right sign in 14 of the 14 of 0.2 eV or more. It missed 4 distances between lines of unlike elements by 0.34 eV on average, or 0.16% (HSE06 by 0.26 eV and PBEsol by 0.53 eV), and by 0.5 at most. That met our own marks. It had no case like this one, with such a species on this sort of substrate, so these values' errors may be larger. A transition metal's own line in a compound is less sure: r²SCAN missed 6 measured shifts of Ti, Cr, Fe and Co between gases by 0.45 eV on average, or 18% (HSE06 by 0.30 eV). The scale of Hf and Mg is set in a metallic crystal, and carries over to other materials less well. On such scales r²SCAN's binding energies of gases were off from measurements by -0.1 to +0.1 eV for Sn, -1.2 to -0.3 eV for Ti, -1.1 to -0.3 eV for Cr, +0.3 to +0.4 eV for Fe and +0.2 to +0.9 eV for Co (at most 0.3%), and no other element was tested. A distance between such a line and another element's has that error too, and shifts between like compounds should be surer. On the molecules by which we chose the PAW files, r²SCAN's shifts differed on average from those of all-electron PySCF, whose whole core relaxes, by 0.04 eV for Hf (2%; 3 molecules; 0.25 eV in the final-state part alone), 0.04 eV for N (1%; 8 molecules; 0.02 eV in the final-state part alone), 0.05 eV for C (1%; 10 molecules; 0.03 eV in the final-state part alone), 0.29 eV for Mg (12%; 4 molecules; 0.07 eV in the final-state part alone) and 0.03 eV for O (2%; 8 molecules; 0.05 eV in the final-state part alone). In tests on a few insulators and semiconductors, a line moved by 0.03 eV on average and 0.16 at most with the holes twice as far apart, at the same coverage (21 holes, in PBEsol); by 0.03 eV on average and 0.10 at most with a thicker slab (9 holes, in PBEsol); by 0.01 eV on average and 0.08 at most with a finer k-mesh (15 holes, in PBEsol); by 0.03 eV on average and 0.13 at most with a cutoff of 600 eV and exact projectors (9 holes, in r²SCAN). Between our thin slabs of one compound, the distance of the substrate's own lines from each other varies by up to about 0.4 eV (0.7 in SrTiO₃). No shift of a surface species from a free molecule was checked against measurements, and such a one also has the error of the face's vacuum level. The lines are for this coverage, and include the field of the species in the other cells. In three PBEsol tests outside metals, a quarter of the coverage moved a line by 0.14 to 0.37 eV, or 14 to 27% of the species' change to the vacuum level. A line also depends on its structure: bonds 0.02 Å shorter moved one molecule's Hf 4f by 0.22 eV.", "substrate": {"about": "Its own lines are of a hole on one atom near the clean slab's middle, which is only 2 Å under its outermost atoms, moved by their initial-state shifts to the mean of that element's atoms there.", "binding_energy_eV": {"Mg 2p3/2": {"r²SCAN": 53.14, "HSE06": 53.14, "PBEsol": 53.01}, "O 1s": {"r²SCAN": 533.87, "HSE06": 533.69, "PBEsol": 534.04}}, "electronic_permittivity_in_the_slab's_middle_in_r²SCAN": 3.1, "change_of_the_vacuum_level_from_the_clean_face's_in_r²SCAN_eV": 0.06}, "lines": [{"line": "Hf 4f7/2", "atom": "Hf1", "which_is": "Hf in HfCp(NMe2)3, bonded to 3 N and 5 C, and to O of the surface", "atoms_like_it_with_itself": 1, "bond_lengths_ang": {"N": [2.12, 2.21, 2.22], "C": [2.59, 2.62, 2.67, 2.67, 2.68], "surface O": [2.19]}, "height_over_the_clean_face's_outermost_heavy_atom_ang": 2.8, "binding_energy_eV": {"r²SCAN": 20.71, "HSE06": 20.68, "PBEsol": 20.4}, "shifts": [{"from": "free HfCp(NMe2)3's Hf bonded to 3 N and 5 C", "eV": {"r²SCAN": 0.27, "HSE06": 0.29, "PBEsol": 0.23}, "initial-state_part_in_r²SCAN_eV": 1.15, "final-state_part_in_r²SCAN_eV": -0.88}], "in_r²SCAN": {"bader_charge_without_and_with_the_hole_e": [2.37, 2.29], "species'_gain_of_bader_electrons_with_the_hole": 0.22, "correction_for_the_hole's_images_already_included_eV": 2.33}}, {"line": "N 1s", "atom": "N2", "which_is": "N in HfCp(NMe2)3, bonded to 2 C and Hf, and to Mg of the surface", "atoms_like_it_with_itself": 2, "bond_lengths_ang": {"C": [1.46, 1.46], "Hf": [2.22], "surface Mg": [2.28]}, "height_over_the_clean_face's_outermost_heavy_atom_ang": 2.5, "binding_energy_eV": {"r²SCAN": 402.28, "HSE06": 402.27, "PBEsol": 402.43}, "shifts": [{"from": "free HfCp(NMe2)3's N bonded to 2 C and Hf (the mean of 3 such atoms, at 402.88 eV in r²SCAN, which lie from 402.71 to 402.98)", "eV": {"r²SCAN": -0.6, "HSE06": -0.61, "PBEsol": -0.64}, "initial-state_part_in_r²SCAN_eV": 0.14, "final-state_part_in_r²SCAN_eV": -0.74}], "in_r²SCAN": {"bader_charge_without_and_with_the_hole_e": [-1.32, -1.23], "species'_gain_of_bader_electrons_with_the_hole": 0.13, "correction_for_the_hole's_images_already_included_eV": 2.28}}, {"line": "N 1s", "atom": "N3", "which_is": "N in HfCp(NMe2)3, bonded to 2 C and Hf, and to Mg of the surface", "atoms_like_it_with_itself": 1, "bond_lengths_ang": {"C": [1.46, 1.46], "Hf": [2.12], "surface Mg": [2.29]}, "height_over_the_clean_face's_outermost_heavy_atom_ang": 2.4, "binding_energy_eV": {"r²SCAN": 402.67, "HSE06": 402.69, "PBEsol": 402.82}, "shifts": [{"from": "free HfCp(NMe2)3's N bonded to 2 C and Hf (the mean of 3 such atoms, at 402.88 eV in r²SCAN, which lie from 402.71 to 402.98)", "eV": {"HSE06": -0.19, "PBEsol": -0.26}, "initial-state_part_in_r²SCAN_eV": 0.58, "final-state_part_in_r²SCAN_eV": -0.79}], "in_r²SCAN": {"bader_charge_without_and_with_the_hole_e": [-1.31, -1.21], "species'_gain_of_bader_electrons_with_the_hole": 0.14, "correction_for_the_hole's_images_already_included_eV": 2.28}}, {"line": "C 1s", "atom": "C4", "which_is": "C in HfCp(NMe2)3, bonded to 3 H and N", "atoms_like_it_with_itself": 6, "bond_lengths_ang": {"H": [1.1, 1.1, 1.1], "N": [1.46]}, "height_over_the_clean_face's_outermost_heavy_atom_ang": 2.8, "binding_energy_eV": {"r²SCAN": 290.0, "HSE06": 290.01, "PBEsol": 289.93}, "shifts": [{"from": "free HfCp(NMe2)3's C bonded to 3 H and N", "eV": {"r²SCAN": -0.75, "HSE06": -0.76, "PBEsol": -0.8}, "initial-state_part_in_r²SCAN_eV": 0.25, "final-state_part_in_r²SCAN_eV": -1.0}], "in_r²SCAN": {"bader_charge_without_and_with_the_hole_e": [0.37, -0.77], "species'_gain_of_bader_electrons_with_the_hole": 0.12, "range_of_the_like_atoms'_initial-state_shifts_from_this_one_eV": [-0.25, 0.09], "correction_for_the_hole's_images_already_included_eV": 2.28}}, {"line": "C 1s", "atom": "C5", "which_is": "C in HfCp(NMe2)3, bonded to H, 2 C and Hf", "atoms_like_it_with_itself": 5, "bond_lengths_ang": {"H": [1.07], "C": [1.4, 1.42], "Hf": [2.62]}, "height_over_the_clean_face's_outermost_heavy_atom_ang": 5.2, "binding_energy_eV": {"r²SCAN": 288.91, "HSE06": 288.98, "PBEsol": 288.97}, "shifts": [{"from": "free HfCp(NMe2)3's C bonded to H, 2 C and Hf", "eV": {"r²SCAN": -1.02, "HSE06": -1.06, "PBEsol": -1.02}, "initial-state_part_in_r²SCAN_eV": -0.24, "final-state_part_in_r²SCAN_eV": -0.78}], "in_r²SCAN": {"bader_charge_without_and_with_the_hole_e": [-0.07, -1.25], "species'_gain_of_bader_electrons_with_the_hole": 0.15, "range_of_the_like_atoms'_initial-state_shifts_from_this_one_eV": [-0.06, 0.04], "correction_for_the_hole's_images_already_included_eV": 2.48}}, {"line": "Mg 2p3/2", "atom": "Mg6", "which_is": "surface Mg bonded to 5 O, and to N of the species", "atoms_like_it_with_itself": 3, "bond_lengths_ang": {"O": [2.09, 2.12, 2.13, 2.18, 2.31], "species N": [2.29]}, "height_over_the_clean_face's_outermost_heavy_atom_ang": 0.2, "binding_energy_eV": {"r²SCAN": 53.56, "HSE06": 53.61, "PBEsol": 53.4}, "shifts": [{"from": "the substrate's own line", "eV": {"r²SCAN": 0.42, "HSE06": 0.47, "PBEsol": 0.39}, "initial-state_part_in_r²SCAN_eV": 0.4, "final-state_part_in_r²SCAN_eV": 0.02}], "in_r²SCAN": {"bader_charge_without_and_with_the_hole_e": [1.68, 2.25], "correction_for_the_hole's_images_already_included_eV": 2.1}}, {"line": "O 1s", "atom": "O7", "which_is": "surface O bonded to 4 Mg, and to Hf of the species", "atoms_like_it_with_itself": 1, "bond_lengths_ang": {"Mg": [2.18, 2.2, 2.25, 2.28], "species Hf": [2.19]}, "height_over_the_clean_face's_outermost_heavy_atom_ang": 0.7, "binding_energy_eV": {"r²SCAN": 534.06, "HSE06": 533.94, "PBEsol": 534.2}, "shifts": [{"from": "the substrate's own line", "eV": {"r²SCAN": 0.19, "HSE06": 0.24, "PBEsol": 0.16}, "initial-state_part_in_r²SCAN_eV": 0.87, "final-state_part_in_r²SCAN_eV": -0.68}], "in_r²SCAN": {"bader_charge_without_and_with_the_hole_e": [-1.57, -0.93], "correction_for_the_hole's_images_already_included_eV": 2.16}}, {"line": "Mg 2p3/2", "atom": "Mg8", "which_is": "surface Mg bonded to 5 O", "atoms_like_it_with_itself": 1, "bond_lengths_ang": {"O": [2.04, 2.06, 2.06, 2.06, 2.08]}, "height_over_the_clean_face's_outermost_heavy_atom_ang": -2.2, "binding_energy_eV": {"r²SCAN": 53.44, "HSE06": 53.46, "PBEsol": 53.28}, "shifts": [{"from": "the substrate's own line", "eV": {"r²SCAN": 0.3, "HSE06": 0.31, "PBEsol": 0.27}, "initial-state_part_in_r²SCAN_eV": 0.36, "final-state_part_in_r²SCAN_eV": -0.06}], "in_r²SCAN": {"bader_charge_without_and_with_the_hole_e": [1.66, 2.25], "correction_for_the_hole's_images_already_included_eV": 1.98}}], "agreement_of_the_functionals": {"shifts_whose_sign_they_agree_on": 8, "shifts_whose_sign_they_disagree_on": 0, "their_mean_span": "0.06 eV, or 13% of the shifts' mean size"}, "clean_face's_top_atoms'_binding_energies_in_r²SCAN_eV": ["O bonded to 5 Mg, 0.0 Å deep: 533.71", "Mg bonded to 5 O, 0.0 Å deep: 53.87"], "structure": {"about": "In Å, with z along the outward normal. The atoms with lines are numbered, and the rest of the species and the slab's nearest atoms follow.", "cell_ang": [[11.866, 0.0, 0.0], [0.0, 11.866, 0.0], [0.0, 0.0, 20.0]], "atoms": ["Hf1 0.00 0.00 0.00", "N2 -2.02 0.87 -0.32", "N3 1.49 1.45 -0.42", "C4 -3.08 -0.08 -0.02", "C5 0.65 -0.93 2.36", "Mg6 1.17 -1.86 -2.58", "O7 -0.31 -0.32 -2.14", "Mg8 -0.32 -0.32 -5.00", "C -0.76 -0.95 2.29", "C -1.20 0.38 2.35", "C -0.08 1.22 2.39", "C 1.07 0.40 2.41", "H 1.29 -1.80 2.42", "H -1.39 -1.83 2.28", "H -2.22 0.71 2.38", "H -0.10 2.30 2.44", "H 2.10 0.74 2.49", "C 0.08 -3.10 0.04", "N 0.94 -1.98 -0.30", "C 2.28 -2.30 0.19", "H 0.41 -4.04 -0.43", "H 0.06 -3.29 1.12", "H -0.95 -2.95 -0.30", "H 2.78 -2.99 -0.50", "H 2.27 -2.79 1.17", "H 2.90 -1.41 0.29", "C 1.22 2.82 -0.02", "C 2.91 1.20 -0.15", "H 1.87 3.51 -0.59", "H 0.18 3.10 -0.20", "H 1.46 3.00 1.04", "H 3.22 0.25 -0.56", "H 3.51 2.00 -0.63", "H 3.16 1.24 0.91", "C -2.44 2.18 0.18", "H -4.02 0.15 -0.54", "H -3.32 -0.13 1.05", "H -2.81 -1.10 -0.33", "H -3.39 2.47 -0.30", "H -2.58 2.22 1.26", "H -1.71 2.95 -0.09", "O -0.33 -0.33 -7.05", "O -1.79 1.13 -4.89", "O 1.12 -1.78 -4.89", "O 1.13 1.14 -4.87", "O -1.79 -1.78 -4.90", "O 2.64 -3.32 -2.82", "O -0.36 -3.29 -2.85", "O 2.65 -0.34 -2.80", "Mg -1.87 1.17 -2.58", "Mg 1.23 1.23 -2.69", "Mg -1.85 -1.85 -2.83", "Mg 1.15 4.14 -2.86", "Mg 4.13 1.16 -2.87", "O -3.30 -0.35 -2.87", "O 2.67 2.68 -2.87", "O -3.32 2.65 -2.82", "Mg 1.15 -4.78 -2.87", "Mg -4.79 1.16 -2.88", "O -0.34 2.65 -2.78", "Mg 1.15 1.16 -7.01", "Mg -1.82 1.16 -7.01", "Mg 1.15 -1.81 -7.01", "Mg -1.82 -1.81 -7.01", "Mg 2.61 -0.33 -4.88"]}, "run_times": ["the ground state of a slab in VASP, in PBEsol and then r²SCAN and then HSE06, with its answer to a field (134 atoms): 874 s on 16 vCPUs (Intel Xeon).", "a core hole of a slab in VASP, in PBEsol and then r²SCAN and then HSE06, 8 runs (134 atoms): 438 to 822 s each on 16 vCPUs (AMD EPYC, Intel Xeon)."]}